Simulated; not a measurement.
{"formula": "TaAlGe", "space_group": "Fdd2", "property": "plasma frequency and Fermi velocity", "method": {"name": "r²SCAN", "program": "The DFT code and BoltzTraP2 26.3.1", "known_error": "In our tests on 28 metals, its plasma frequencies missed the measured ones by 13% in the median and were mostly too high, most of all in the magnets Fe and FeSn, at 1.7 and 2.6 times the measured."}, "notes": ["BoltzTraP2 interpolated the bands from 343 irreducible k-points. The sums over the Fermi surface are at 300 K, without spin–orbit coupling. The plasma frequency is Drude's, unscreened. All electrons are taken to have one mean free path λ, which isn't calculated. Correlations that make electrons heavier are left out."], "values": {"plasma_frequency_eV": 4.37, "rms_fermi_velocity_1e5_m_per_s": 6.42, "resistivity_times_mean_free_path_1e-16_ohm_m2": 17.7, "lowest_plasma_frequency_eV": 4.31, "highest_plasma_frequency_eV": 4.4, "resistivity_times_mean_free_path_along_best_axis_1e-16_ohm_m2": 16.9, "resistivity_times_mean_free_path_along_worst_axis_1e-16_ohm_m2": 18.3}, "structure": {"cell": {"a": 5.055, "b": 8.927, "c": 8.53}, "sites": [["Ta", "8a", 0, 0, 0], ["Al", "8a", 0, 0, 0.3386], ["Ge", "8a", 0, 0, 0.6671]], "relaxed_in": "r²SCAN", "starting_structure": "a calculated one from the Open Quantum Materials Database"}, "ground_state": {"method": "r²SCAN", "program": "dft", "energy_above_hull_meV_per_atom": 17, "magnetic_order": "none"}, "notes_on_the_results": {"notes": ["The plasma frequency is 4.40 eV along c, 4.39 along a and 4.31 along b, with a root mean square of 4.37. On their own k-mesh, these sums have 0.28 states per eV and atom at the Fermi level.", "The resistivity times λ is 16.9 × 10⁻¹⁶ Ω m² along a, 18.0 along b and 18.3 along c, with a harmonic mean of 17.7."]}, "run_times": {"this_property": ["r²SCAN single point with band energies (6 atoms, 8×8×8 k-mesh, bands at 136 k-points): 19 s on 4 vCPUs (AMD EPYC).", "r²SCAN single point with band energies, 2 runs (6 atoms, 8×8×8 k-mesh): 9 s (bands at 343 k-points) and 9 s (bands at 320 k-points) on 16 vCPUs (AMD EPYC).", "BoltzTraP2, band interpolation and Boltzmann transport, 2 runs (6 atoms, 4 bands): 7 s (136 irreducible k-points) and 7 s (343 irreducible k-points) on 4 vCPUs (AMD EPYC).", "Together these used 7.0 vCPU-minutes."]}}